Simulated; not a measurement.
{"formula": "Ag2GaBSe4", "space_group": "I-4", "property": "large polarons", "method": {"name": "r²SCAN, by Fröhlich's model and Feynman's solution of it, from the band masses, the Born charges and the vibrations at Γ", "program": "dft", "known_error": "In our tests on six simple semiconductors and halides, the electrons' coupling lay within 20% of the value that follows from measurements in five (listed by Devreese, arXiv:cond-mat/0004497) and was half of it in CuCl (whose measured phonon we took from memory), and holes, edges of d or f bands and compounds of Pb, Bi or Po weren't tested."}, "notes": ["Spin–orbit coupling is left out. Where an edge is made of the levels of Se, other than s levels, it can change that carrier's mass severalfold, and the other values change with the mass.", "Masses are in electron masses, at the polar phonons' energy from each band edge, and α is the Fröhlich coupling. The model leaves out short-range forces, which can trap a carrier whatever its α.", "Here k is in the reciprocal vectors of the cell that is given.", "The remaining notes are on the crystal's structure and ground state.", "r²SCAN puts Cu's and Ag's filled d levels too high, so such a compound's gap is typically 0.6 to 1.1 eV too narrow, and can close."], "caution": "Some of these results are doubtful; see the notes after them.", "structure": {"cell": {"a": 5.883, "c": 10.154}, "sites": [["Ag", "2a", 0, 0, 0], ["Ag", "2c", 0, 0.5, 0.25], ["Ga", "2b", 0, 0, 0.5], ["B", "2d", 0, 0.5, 0.75], ["Se", "8g", 0.1935, 0.2786, 0.6366]], "relaxed_in": "r²SCAN", "starting_structure": "a calculated one from the Alexandria database"}, "values": {"electron_frohlich_coupling": null, "electron_polaron_binding_meV": null, "electron_polaron_mass_m_e": null, "hole_frohlich_coupling": null, "hole_polaron_binding_meV": null, "hole_polaron_mass_m_e": null, "mean_longitudinal_polar_phonon_meV": null}, "ground_state": {"method": "r²SCAN", "program": "dft", "energy_above_hull_meV_per_atom": 29, "magnetic_order": "none"}, "notes_on_the_results": {"notes": ["A polar vibration is so soft that the coupling depends on small errors in the forces. The lowest polar one lies at 22 cm⁻¹, and its kinetic energy is 65% Ag and 31% Se. Adding (2.5 meV)² to the square of each vibration's energy changes the coupling by more than our limit of 8%.", "ε∞ is 7.96 and ε₀ is 10.7, and 1/ε∞ − 1/ε₀, as a mean over directions, is 0.0321. The longitudinal polar modes that screen most lie between 12 and 68 meV. One mean stands for them only roughly. Of all this, only ε∞ counts as a value.", "Electrons, at Γ: the conductivity mass is 0.13, and α uses ⟨√m⟩² = 0.13. Summed over the polar modes, α is 0.29, and with a mean phonon of 24 meV the length √(ħ/2mω) is 35.0 Å. The polaron is bound by 7.1 meV, and its mass is 0.14. None of these numbers for the electrons counts as a value, since they rest on that soft vibration.", "Holes, at a point near k = (0.56, 0.01, 0): the conductivity mass is 0.74, and α uses ⟨√m⟩² = 0.77. Summed over the polar modes, α is 0.71, and with a mean phonon of 24 meV the length √(ħ/2mω) is 14.3 Å. The polaron is bound by 17.4 meV, and its mass is 0.85. None of these numbers for the holes counts as a value, since they rest on that soft vibration, and since in r²SCAN another valley at Γ, or a flat stretch of the band, lies within 0.05 eV of their edge, and the model leaves that out.", "With so narrow a calculated gap, ε∞ and a light band's mass can be far off, and the polarons' values with them."]}, "run_times": {"this_property": ["r²SCAN DFPT Γ-point phonons, permittivity and Born charges with their ground state (8 atoms, 128 k-points, 432-point k-mesh for the density and further k-points of its own for the field's response): 77 s on 16 vCPUs (AMD EPYC).", "r²SCAN single point with band energies, 4 runs (8 atoms, 4×4×4 k-mesh): from 7 s (bands at 1 k-point) to 13 s (bands at 49 k-points) on 4 vCPUs (AMD EPYC), summing to 39 s.", "r²SCAN single point with band energies (8 atoms, 4×4×4 k-mesh, bands at 197 k-points): 11 s on 16 vCPUs (AMD EPYC).", "Together these used 26 vCPU-minutes."]}}